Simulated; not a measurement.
{"formula": "ZnNiAlO4", "space_group": "C2/c", "property": "infrared spectrum", "method": {"name": "r²SCAN+U (U = 2.4 eV on Ni), from the harmonic vibrations at Γ and the Born charges, with those charges from Berry phases, and with the electronic permittivity in HSE06", "program": "dft", "known_error": "In our tests of r²SCAN on 200 measured infrared and Raman lines of 41 crystals, half of the frequencies were within 1.6% and nine in ten within 7%, soft ones worst, but no intensity was compared with a measurement; none of those tests was on a magnet."}, "notes": ["In our tests HSE06's electronic permittivity was 5% below the measured one in MnO, and 7 to 25% below PBEsol+U's in four oxides.", "By symmetry, the optical modes are 7Ag + 8Bg, seen in Raman spectra alone; and 12Au + 12Bu, seen in infrared spectra alone.", "Only a few kinds of bond are examined in naming a mode's motion, so it may also stretch others.", "The magnetic order has less symmetry than the atoms, and the modes are averaged over its domains, so any splitting that it causes is left out.", "The lines are at their harmonic, transverse frequencies. Stability away from Γ wasn't calculated. Intensities are areas, averaged over directions and for a mole of the formula as it's written. A relative one has the largest as 100, and is null where symmetry forbids the line. Brackets give the direction of the field that is absorbed. Only the main shares of the kinetic energy are given.", "The remaining notes are on the crystal's structure and ground state.", "In our tests on oxides, the gap in r²SCAN with a U missed measured ones by 0.5 eV on average, and was about as often too wide as too narrow.", "r²SCAN+U can choose the wrong magnetic order, or give one to a crystal that really has none.", "With a U, an order of the d orbitals can distort a crystal far more than it really does."], "caution": "Some of these results are doubtful; see the notes after them.", "values": {"infrared_active_lines": 24, "strongest_line_cm-1": 561, "its_intensity_km_per_mol": 713, "total_intensity_km_per_mol": 3927, "highest_polar_longitudinal_frequency_cm-1": 749, "lines": [{"frequency_cm-1": 180, "symmetry": "Bg", "relative_intensity": null, "raman_active": true, "kinetic_energy": "Zn 93%"}, {"frequency_cm-1": 183, "symmetry": "Ag", "relative_intensity": null, "raman_active": true, "kinetic_energy": "Zn 94%"}, {"frequency_cm-1": 185, "symmetry": "Bg", "relative_intensity": null, "raman_active": true, "kinetic_energy": "Zn 92%"}, {"frequency_cm-1": 190, "symmetry": "Bu (⊥ b)", "relative_intensity": 6, "raman_active": false, "kinetic_energy": "Zn 52%, Ni 22%, O 17%"}, {"frequency_cm-1": 191, "symmetry": "Au (∥ b)", "relative_intensity": 6, "raman_active": false, "kinetic_energy": "Zn 51%, Ni 24%, O 18%"}, {"frequency_cm-1": 196, "symmetry": "Bu (⊥ b)", "relative_intensity": 5, "raman_active": false, "kinetic_energy": "Zn 46%, Ni 36%"}, {"frequency_cm-1": 218, "symmetry": "Au (∥ b)", "relative_intensity": 0, "raman_active": false, "kinetic_energy": "Ni 63%, O 17%, Al 16%"}, {"frequency_cm-1": 227, "symmetry": "Bu (⊥ b)", "relative_intensity": 1, "raman_active": false, "kinetic_energy": "Ni 39%, Al 23%, O 20%"}, {"frequency_cm-1": 256, "symmetry": "Bu (⊥ b)", "relative_intensity": 2, "raman_active": false, "kinetic_energy": "Al 43%, Ni 30%, O 26%"}, {"frequency_cm-1": 301, "symmetry": "Au (∥ b)", "relative_intensity": 4, "raman_active": false, "kinetic_energy": "Ni 71%"}, {"frequency_cm-1": 310, "symmetry": "Bg", "relative_intensity": null, "raman_active": true, "kinetic_energy": "O 98%", "motion": "stretches Ni–O"}, {"frequency_cm-1": 348, "symmetry": "Ag", "relative_intensity": null, "raman_active": true, "kinetic_energy": "O 99%"}, {"frequency_cm-1": 348, "symmetry": "Au (∥ b)", "relative_intensity": 1, "raman_active": false, "kinetic_energy": "Al 68%, Ni 28%"}, {"frequency_cm-1": 383, "symmetry": "Bg", "relative_intensity": null, "raman_active": true, "kinetic_energy": "O 100%"}, {"frequency_cm-1": 386, "symmetry": "Bu (⊥ b)", "relative_intensity": 34, "raman_active": false, "kinetic_energy": "O 41%, Ni 35%, Al 18%", "motion": "stretches Ni–O"}, {"frequency_cm-1": 387, "symmetry": "Ag", "relative_intensity": null, "raman_active": true, "kinetic_energy": "O 100%"}, {"frequency_cm-1": 404, "symmetry": "Ag", "relative_intensity": null, "raman_active": true, "kinetic_energy": "O 100%", "motion": "stretches Ni–O"}, {"frequency_cm-1": 418, "symmetry": "Au (∥ b)", "relative_intensity": 6, "raman_active": false, "kinetic_energy": "Al 46%, O 27%, Ni 25%"}, {"frequency_cm-1": 436, "symmetry": "Bu (⊥ b)", "relative_intensity": 34, "raman_active": false, "kinetic_energy": "Al 48%, O 32%"}, {"frequency_cm-1": 444, "symmetry": "Bu (⊥ b)", "relative_intensity": 76, "raman_active": false, "kinetic_energy": "Al 50%, O 34%"}, {"frequency_cm-1": 451, "symmetry": "Au (∥ b)", "relative_intensity": 2, "raman_active": false, "kinetic_energy": "O 64%, Al 23%"}, {"frequency_cm-1": 464, "symmetry": "Bg", "relative_intensity": null, "raman_active": true, "kinetic_energy": "O 94%"}, {"frequency_cm-1": 487, "symmetry": "Bu (⊥ b)", "relative_intensity": 29, "raman_active": false, "kinetic_energy": "O 70%, Al 27%", "motion": "stretches Al–O"}, {"frequency_cm-1": 492, "symmetry": "Bu (⊥ b)", "relative_intensity": 29, "raman_active": false, "kinetic_energy": "O 73%", "motion": "stretches Al–O and Ni–O"}, {"frequency_cm-1": 494, "symmetry": "Bg", "relative_intensity": null, "raman_active": true, "kinetic_energy": "O 95%"}, {"frequency_cm-1": 506, "symmetry": "Ag", "relative_intensity": null, "raman_active": true, "kinetic_energy": "O 96%"}, {"frequency_cm-1": 534, "symmetry": "Au (∥ b)", "relative_intensity": 31, "raman_active": false, "kinetic_energy": "Al 50%, O 41%", "motion": "stretches Al–O"}, {"frequency_cm-1": 542, "symmetry": "Au (∥ b)", "relative_intensity": 84, "raman_active": false, "kinetic_energy": "O 71%, Al 17%", "motion": "stretches Al–O and Ni–O"}, {"frequency_cm-1": 561, "symmetry": "Bu (⊥ b)", "relative_intensity": 100, "raman_active": false, "kinetic_energy": "O 67%, Ni 25%", "motion": "stretches Ni–O"}, {"frequency_cm-1": 571, "symmetry": "Au (∥ b)", "relative_intensity": 10, "raman_active": false, "kinetic_energy": "O 68%, Ni 16%, Al 16%"}, {"frequency_cm-1": 595, "symmetry": "Au (∥ b)", "relative_intensity": 4, "raman_active": false, "kinetic_energy": "O 81%"}, {"frequency_cm-1": 600, "symmetry": "Bg", "relative_intensity": null, "raman_active": true, "kinetic_energy": "O 99%", "motion": "stretches Ni–O"}, {"frequency_cm-1": 607, "symmetry": "Ag", "relative_intensity": null, "raman_active": true, "kinetic_energy": "O 99%"}, {"frequency_cm-1": 631, "symmetry": "Bu (⊥ b)", "relative_intensity": 34, "raman_active": false, "kinetic_energy": "O 73%, Al 16%", "motion": "stretches Ni–O and Al–O"}, {"frequency_cm-1": 646, "symmetry": "Bg", "relative_intensity": null, "raman_active": true, "kinetic_energy": "O 99%", "motion": "stretches Al–O"}, {"frequency_cm-1": 652, "symmetry": "Au (∥ b)", "relative_intensity": 37, "raman_active": false, "kinetic_energy": "O 74%", "motion": "stretches Ni–O and Al–O"}, {"frequency_cm-1": 672, "symmetry": "Bu (⊥ b)", "relative_intensity": 13, "raman_active": false, "kinetic_energy": "O 76%, Al 16%", "motion": "stretches Al–O"}, {"frequency_cm-1": 726, "symmetry": "Au (∥ b)", "relative_intensity": 2, "raman_active": false, "kinetic_energy": "O 94%", "motion": "stretches Al–O"}, {"frequency_cm-1": 726, "symmetry": "Ag", "relative_intensity": null, "raman_active": true, "kinetic_energy": "O 100%"}]}, "structure": {"cell": {"a": 8.001, "b": 8.002, "c": 5.756, "beta": 133.04}, "sites": [["Zn", "4e", 0, 0.3816, 0.25], ["Ni", "4c", 0.25, 0.25, 0], ["Al", "4a", 0, 0, 0], ["O", "8f", 0.0113, 0.2339, 0.9935], ["O", "8f", 0.2181, 0.0119, 0.9595]], "relaxed_in": "r²SCAN+U (U = 2.4 eV on Ni)", "starting_structure": "a guess, made by putting other elements into a structure that a learned potential had relaxed, and scaling its cell"}, "ground_state": {"method": "r²SCAN+U", "program": "dft", "energy_above_hull_meV_per_atom": 0, "magnetic_order": "antiferromagnetic", "kind_of_order_is_decided_in_this_method": false}, "notes_on_the_results": {"notes": ["The second strongest line, at 542 cm⁻¹, is 84% as strong as the strongest, so a small error could make them change places.", "The Born charges, as means over directions and each element's atoms, are 2.26 for Zn, 2.93 for Al, 1.95 for Ni and −1.79 for O. A line's dipole needn't follow from the mean Born charges, since their principal values run from 1.56 to 4.27 for Al, from 1.32 to 2.81 for Ni and from −2.19 to −1.38 for O.", "The remaining notes are on the crystal's structure and ground state.", "The crystal's relaxation began in space group Imma with 14 atoms in the primitive cell, and didn't keep that symmetry.", "Against the structure on which the magnetic orders were first compared, the lowest one's relaxation strains the crystal by up to 3.0% and shifts atoms by up to 0.07 Å."]}, "run_times": {"this_property": ["r²SCAN+U finite-difference Γ-point phonons with their ground state (14 atoms, 300 k-points, spin-polarised): 19 min on 16 vCPUs (AMD EPYC).", "r²SCAN+U single point with Berry-phase polarisation, 43 runs (14 atoms, 7×7×7 k-mesh, spin-polarised): 23 to 75 s each on 16 vCPUs, summing to 25 min.", "HSE06 single point (14 atoms, 60 k-points, spin-polarised): 3.8 min on 16 vCPUs (AMD EPYC).", "HSE06 DFPT permittivity and Born charges with their ground state (14 atoms, 60 k-points, further k-points of its own for the field's response, spin-polarised): 5.9 min on 32 vCPUs (AMD EPYC).", "Together these used 16 vCPU-hours."]}}